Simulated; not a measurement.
{"formula": "BaCa5Te6", "space_group": "C2/m", "property": "point defect", "of": {"defect": "Te vacancy", "site": ["Te", "8j", 0.2391, 0.3257, 0.7414]}, "method": {"name": "HSE06 supercell at one k-point, with the atoms held where r²SCAN+rVV10 left them after a search in PBEsol, and corrected for its size", "program": "VASP 6.6.1, with our DFT code for the band gap and the permittivities, and pydefect 0.10.1 for the correction", "known_error": "Seven anion vacancies' levels were 0.5 eV from measured ones on average."}, "notes": ["The remaining notes are on the crystal's structure and ground state.", "The gap in r²SCAN+rVV10 is typically 20 to 30% too narrow, by our tests.", "With spin–orbit coupling a gap in r²SCAN+rVV10 is usually too narrow, so it needn't be nearer the real one than the gap without."], "caution": "Some of these results are doubtful; see the notes after them.", "values": {"host_band_gap_eV": 2.26, "stable_charges": [2, 1, 0], "further_charges_may_be_stable": true, "transition_levels": [{"charges": "+2/+1", "above_valence_band_eV": 1.34, "below_conduction_band_eV": 0.92}, {"charges": "+1/0", "above_valence_band_eV": 2.04, "below_conduction_band_eV": 0.22}]}, "structure": {"cell": {"a": 7.926, "b": 13.724, "c": 7.918, "beta": 109.57}, "sites": [["Ba", "2a", 0, 0, 0], ["Ca", "2d", 0, 0.5, 0.5], ["Ca", "4g", 0, 0.3323, 0], ["Ca", "4h", 0, 0.1632, 0.5], ["Te", "4i", 0.2622, 0, 0.7416], ["Te", "8j", 0.2391, 0.3257, 0.7414]], "relaxed_in": "r²SCAN+rVV10", "starting_structure": "a calculated one from the Alexandria database"}, "ground_state": {"method": "r²SCAN+rVV10", "program": "our DFT code", "energy_above_hull_meV_per_atom": 25, "magnetic_order": "none"}, "notes_on_the_results": {"notes": ["Charges from +2 to 0 were calculated, in a supercell of 48 atoms whose images lie 12.1 Å apart. There, at one mean-value k-point, away from Γ, VASP relaxed eight defect structures with PBEsol, and then, with r²SCAN+rVV10, the best at each charge that the defect held. A relaxation stops, often at its first step in the second functional, once it is predicted to gain under 4 meV more in the first or 8 meV in the second, and that gain is counted. One that runs out of steps may have up to 50 meV left. The size correction (after Kumagai and Oba) uses a static permittivity of 11.7 to 12.0 by axis. Of two sites it is on the one that is lowest at a charge of +2, by 0.23 eV in PBEsol. Its other charges were started only there, and on another site its levels may differ.", "VASP then ran HSE06 on three of the defect's structures and on the perfect cell, with the atoms held. Those are the states that were stable in r²SCAN or might become so, and the hybrid hasn't tested any other charge. The valence-band top is the perfect cell's highest level, moved by r²SCAN's step from its k-point to the true top, and the gap of 2.3 eV is HSE06's by our DFT code. These values leave out spin–orbit coupling, which narrows the ground state's gap by 0.26 eV.", "As the Fermi level rises through the gap, the defect's charge goes from +2 to +1, then 0. (+2/+1) lies 1.34 eV above the valence-band top and 0.92 eV below the conduction-band bottom. (+1/0) lies 2.04 eV above the valence-band top and 0.22 eV below the conduction-band bottom. No negative state was found to be stable in the gap.", "Counting from the valence-band top, the study from r²SCAN+rVV10's energies, in the same gap, has (+2/+1) at 1.19 eV; (+1/0) at 2.02 eV.", "At a charge of +2, its 5 nearest Ca (at first 3.13 to 3.26 Å away) move about 0.3 Å outwards, and its nearest Ba (at first 3.37 Å away) moves by under 0.05 Å on average. At a charge of +1, with one unpaired electron and 63% of the atoms' spin on one Ba and five Ca, its 5 nearest Ca (at first 3.13 to 3.26 Å away) move about 0.1 Å outwards, and its nearest Ba (at first 3.37 Å away) moves about 0.15 Å inwards. At a charge of 0, its 5 nearest Ca (at first 3.13 to 3.26 Å away) move by up to 0.2 Å inwards, and its nearest Ba (at first 3.37 Å away) moves about 0.25 Å inwards.", "No run was made at a negative charge, since the search stops where PBEsol shows no level of the defect's own for more electrons, so such a state isn't ruled out."]}, "run_times": {"this_property": ["Our DFT code, r²SCAN single point, 2 runs (12 atoms): 14 s (3×3×3 k-mesh) and 36 s (96 k-points) on 4 vCPUs (AMD EPYC).", "Our DFT code, r²SCAN single point with band energies, 2 runs (12 atoms, 3×3×3 k-mesh): 14 s (bands at 52 k-points) and 16 s (bands at 80 k-points) on 16 vCPUs (AMD EPYC).", "Our DFT code, r²SCAN single point with band energies (12 atoms, 3×3×3 k-mesh, bands at 26 k-points): 26 s on 4 vCPUs (AMD EPYC).", "Our DFT code, HSE06 single point with band energies, 2 runs (12 atoms, 3×3×3 k-mesh): 2.3 min (bands at 1 k-point) and 3.0 min (bands at 3 k-points) on 16 vCPUs (Intel Xeon).", "Our DFT code, r²SCAN single point with band energies (12 atoms, 60 k-points, bands at 4 k-points): 8 s on 4 vCPUs (AMD EPYC).", "Our DFT code, r²SCAN DFPT Γ-point phonons, permittivity and Born charges with their ground state (12 atoms, 36 k-points, further k-points of its own for the field's response): 2.3 min on 16 vCPUs (Intel Xeon).", "pydefect, finite-size charge corrections, 9 runs: 2 s each on 4 vCPUs, summing to 18 s.", "Its runs, timed or not, include those on the perfect crystal, and the semilocal search for the defect's structures."]}}